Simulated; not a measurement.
{"formula": "Co3RuIr4", "space_group": "P4/mmm", "property": "relaxed structure and formation energy", "method": {"name": "r²SCAN", "program": "dft", "known_error": "On magnetic metals in our tests, it missed measured formation enthalpies by 0.08 eV per atom and volumes by 2% on average. Its competing phases and elements may have used any of our builds. Put on one zero, their energies agreed within 0.13 meV per atom in nine of ten, but about one magnetic run in fifty ended in another state."}, "notes": ["A learned potential took the relaxation's first steps, and DFT finished it. No distortion of lower symmetry was looked for, except any that an order of spins or orbitals brings, so the crystal may be unstable against one.", "The values with spin–orbit coupling rest on a further run, with no atom moved and the spins started along c. All the others leave it out.", "The hull is built from a list of measured and predicted phases of these elements, in the same method. Most of those were relaxed by a learned potential and then loosely by DFT, which in a few left the potential's cell as it was.", "In our tests the cohesive energies of 22 transition metals missed by 0.4 eV per atom on average, and a compound carries its elements' errors in proportion.", "The states at the Fermi level are averaged over about 0.1 eV.", "A label such as Co1 counts that element's sites, in the structure's order.", "The formation energy is relative to ferromagnetic fcc Co (lower in r²SCAN than its usual form), hcp Ru and fcc Ir.", "Our list of phases has no other structure of this formula, so none was compared.", "r²SCAN puts the magnetic metals Cr, Fe and Co too low in energy beside many of their compounds, so one that has been made can seem unstable, most of all where that element is among its competing phases. In our tests, the formation energies of CoSb, Co₂P, Zr₂Co, HfCo₂, FeGe, FeSi and Cr₃Si lay about 0.1 to 0.2 eV per atom above measured ones, but those of Pt's alloys with Cr or Fe (CrPt₃, FePt, FePt₃ and Fe₃Pt) lay about as far below.", "r²SCAN can give a metal moments that are too large, or that the real one lacks, and can choose the wrong order."], "values": {"formation_energy_eV_per_atom": 0.04, "energy_above_hull_meV_per_atom": 64, "cohesive_energy_eV_per_atom": 6.08, "band_gap_eV": 0.0, "states_at_fermi_level_per_eV_per_atom": 1.0, "unenhanced_sommerfeld_coefficient_mJ_per_K2_per_mol_of_atoms": 2.37, "density_g_per_cm3": 16.78, "volume_Å3_per_atom": 12.95, "magnetic_order": "ferrimagnetic", "kind_of_order_is_decided_in_this_method": true, "net_moment_μB_per_formula_unit": 2.26, "formation_energy_with_spin_orbit_eV_per_atom": 0.032, "band_gap_with_spin_orbit_eV": 0.0, "states_at_fermi_level_with_spin_orbit_per_eV_per_atom": 1.01, "dimensions_of_bonding": 3, "is_polar": false, "nearest_neighbours_Å": {"Co–Ir": 2.57, "Ru–Ir": 2.67}, "neighbours": {"Co1": "8 Ir at 2.59 Å and 4 Co at 2.68 Å [cuboctahedron]", "Co2": "8 Ir (4 at 2.57 and 4 at 2.63 Å) and 4 Co at 2.68 Å [cuboctahedron]", "Ru": "8 Ir at 2.67 Å and 4 Ru at 2.68 Å [cuboctahedron]", "Ir1": "8 Co (4 at 2.57 and 4 at 2.59 Å) and 4 Ir at 2.68 Å [cuboctahedron]", "Ir2": "4 Co at 2.63 Å, 4 Ru at 2.67 Å and 4 Ir at 2.68 Å [cuboctahedron]"}, "shortest_distances_of_other_pairs_Å": {"Co–Ru": 3.71}, "lowest_mixture_of_other_formulas": [{"formula": "RuIr5", "space_group": "Cmmm", "share_of_atoms": 0.562, "formation_energy_eV_per_atom": -0.038, "structure_is_from": "Alexandria"}, {"formula": "Co", "share_of_atoms": 0.375}, {"formula": "RuIr", "space_group": "Pmma", "share_of_atoms": 0.062, "formation_energy_eV_per_atom": -0.052, "structure_is_from": "our own calculations"}], "energy_above_that_mixture_meV_per_atom": 64}, "structure": {"cell": {"a": 2.68, "c": 14.422}, "sites": [["Co", "1a", 0, 0, 0], ["Co", "2g", 0, 0, 0.2431], ["Ru", "1b", 0, 0, 0.5], ["Ir", "2h", 0.5, 0.5, 0.1223], ["Ir", "2h", 0.5, 0.5, 0.3693]], "relaxed_in": "r²SCAN", "before_relaxation": {"source": "a calculated one from the Alexandria database", "space_group": "P4/mmm", "cell": {"a": 2.684, "c": 14.567}, "sites": [["Co", "1a", 0, 0, 0], ["Co", "2g", 0, 0, 0.2437], ["Ru", "1b", 0, 0, 0.5], ["Ir", "2h", 0.5, 0.5, 0.1217], ["Ir", "2h", 0.5, 0.5, 0.3685]]}}, "run_times": {"relaxation_and_ground_state": ["The learned potential PET-OMat, first guess at the structure, which DFT may not use (8 atoms): 11 s on 4 vCPUs (AMD EPYC).", "r²SCAN single point (8 atoms, 98 k-points, spin-polarised): 17 s on 4 vCPUs (AMD EPYC).", "r²SCAN relaxation, 4 runs (spin-polarised): from 17 s (8 atoms, 392 k-points, 6 steps) to 33 s (16 atoms, 176 k-points, 5 steps) on 16 vCPUs (AMD EPYC), summing to 96 s.", "r²SCAN single point, 8 runs (8 atoms): from 8 s (484 k-points, light settings) to 39 s (900 k-points, spin-polarised) on 4 vCPUs (AMD EPYC), summing to 3.1 min.", "r²SCAN single point, 11 runs (16 atoms, spin-polarised): from 10 s to 33 s (both of those: 256 k-points, light settings) on 16 vCPUs (AMD EPYC), summing to 3.6 min.", "r²SCAN single point with band energies (8 atoms, 900 k-points, bands at 213 k-points, spin-polarised): 22 s on 16 vCPUs (AMD EPYC).", "r²SCAN single point with density of states (8 atoms, 162 k-points, 1,296-point k-mesh for the density of states, spin-polarised): 31 s on 4 vCPUs (AMD EPYC).", "r²SCAN+SOC single point with density of states (8 atoms, 162 k-points, 1,296-point k-mesh for the density of states): 22 s on 16 vCPUs (AMD EPYC).", "Together these used 1.9 vCPU-hours."]}}